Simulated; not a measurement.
{"formula": "Ta5AlSi2", "space_group": "I4/mcm", "property": "electric field gradients and quadrupole couplings", "method": {"name": "r²SCAN", "program": "dft", "known_error": "In our tests on 74 crystals, 83 quadrupole couplings of various elements lay typically 10% from the measured ones, and within 25% four times in five, though small ones can be far off."}, "notes": ["The gradients are for atoms at rest. Vzz is the tensor's principal value of largest size. A coupling is the size of eQVzz/h, for the isotope's tabulated quadrupole moment Q (Stone, IAEA, INDC(NDS)-0833, 2021). A site's number counts its element's sites in the structure's order.", "Spin–orbit coupling is left out, which can move the gradients at and beside Ta. In our tests it moved some heavy elements' by next to nothing, and Bi's in Bi₂Se₃ by over half."], "caution": "Some of these results are doubtful; see the notes after them.", "structure": {"cell": {"a": 6.598, "c": 11.906}, "sites": [["Ta", "4c", 0, 0, 0], ["Ta", "16l", 0.1647, 0.6647, 0.1482], ["Al", "4a", 0, 0, 0.25], ["Si", "8h", 0.3708, 0.8708, 0]], "relaxed_in": "r²SCAN", "starting_structure": "a guess, made by putting other elements into another crystal's structure, and relaxing or resizing it with learned potentials"}, "values": {"sites": {"Ta1": {"Vzz_1e21_V_per_m2": 0.5, "asymmetry": 0.0, "isotope": "181Ta", "quadrupole_coupling_size_MHz": 38.6, "highest_NQR_line_MHz": 8.28}, "Ta2": {"Vzz_1e21_V_per_m2": -9.94, "asymmetry": 0.16, "isotope": "181Ta", "quadrupole_coupling_size_MHz": 762, "highest_NQR_line_MHz": 163}, "Al": {"Vzz_1e21_V_per_m2": 1.01, "asymmetry": 0.0, "Vzz_axis": "along c (towards a neighbouring Ta)", "isotope": "27Al", "quadrupole_coupling_size_MHz": 3.58, "highest_NQR_line_MHz": 1.07}, "Si": {"Vzz_1e21_V_per_m2": 2.21, "asymmetry": 0.4}}}, "ground_state": {"method": "r²SCAN", "program": "dft", "energy_above_hull_meV_per_atom": 0, "magnetic_order": "none"}, "notes_on_the_results": {"notes": ["By Löwdin's projections, Al's p orbital along the axis of Vzz holds 0.87 electrons, and the two across it 0.88 each on average. These counts move charge from anions to cations, so they compare only between sites with like neighbours, and to about 0.03 electron. In our tests an imbalance of under 0.2 electron followed the gradient poorly.", "At Ta1, Ta2 and Si, a coarser mesh of k-points may change the gradient by up to a quarter, or by 0.04 × 10²¹ V/m² where it is small.", "The remaining notes are on the crystal's structure and ground state.", "Spin–orbit coupling takes the ground state's density of states at the Fermi level from 0.20 to 0.15 per eV per atom."]}, "run_times": {"this_property": ["r²SCAN single point with electric field gradients, 2 runs (16 atoms): 7 s (432 k-points) and 11 s (800 k-points) on 16 vCPUs (AMD EPYC).", "r²SCAN single point (16 atoms, 432 k-points): 9 s on 16 vCPUs (AMD EPYC).", "Together these used 7.2 vCPU-minutes."]}}